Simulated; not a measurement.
{"step": "Zr(cyclo[CCHCHCHCH])Cl3* → ZrCl3* + cyclo[CCHCHCHCH]*", "face": "D0₂₃-ZrAl₃(110)", "about": "Part of a network of reactions for the thermal atomic layer deposition of ZrAl3 on itself. The slab was cut from the crystal at rev-vdW-DF2's lattice (a = 4.007, c = 17.296 Å), and is 8.6 Å thick, with its lowest 57% of atoms held and Al outermost. In rev-vdW-DF2 it had the lowest surface energy of 26 endings of 5 low-index faces that aren't polar, each in its smallest cell, at chemical potentials midway between those of the film's equilibria with its two neighbouring solids. In rev-vdW-DF2's tests of this slab with Cl, CO and an adatom, a finer k-mesh than the energies' moved an energy of adsorption by up to 0.03 eV (1.9%), a wider cell (where the site was the same) by 0.01 eV (0.7%), and more held layers by 0.05 eV (3.6%), where the percentages are of those energies' mean size. The film is taken to be this form of the crystal, though it may grow in another, or be amorphous.", "method": "Plane-wave PAW DFT in our DFT code. rev-vdW-DF2 made the structures and vibrations, from starts that learned potentials proposed, and r²SCAN+rVV10, optB88-vdW and RPBE are single points on those structures. optB88-vdW is close kin to rev-vdW-DF2, so their agreement shows little, and RPBE has no dispersion, so it binds large fragments too weakly. A star marks what is adsorbed. Each fragment is alone in its cell on a clean face, where a film that grows is crowded and rough. Energies are electronic, with no zero-point energy unless they say so. The slab is Al66Zr18, with its lowest 48 atoms held, in a cell of 1.47 nm² by 25 Å, with a dipole correction. Its k-mesh is 2×2 shifted for structures and 3×3 shifted for energies, which are extrapolated from a Gaussian smearing of 0.2 eV. Each energy had a search for lower electronic states. rev-vdW-DF2's also tested for a magnet, and the other methods have spin only where it found one. Wavenumbers are with the slab held still, so by the reduced mass the stretch of a bond to one of its atoms is too low, by up to about half where that atom is much the lighter. Reactants and products are each at their lowest found, and apart, from runs that aren't among those timed here. Atoms count as bonded within 1.22 times the sum of their covalent radii plus 0.1 Å, and hollows of different stacking aren't told apart.", "search": "The learned potential PET-MAD began 32 scans, and refined the lowest, which it also tried at 24 other places. Another learned potential climbed from 32 copies of the lowest tops. DFT tried 3 of the lowest paths, and a lower one may exist. Moves between sites and conformers are taken to be faster than the step. One calculator jumped between all these structures, which is the likely cause of any warning on its trajectory's energy.", "known_errors": ["Against 15 barriers of small molecules on Ru, Rh, Ir and NiAl, derived from measurements (three are those of functionals that match molecular beams, one of them RPBE), the mean absolute error was 0.41 eV (46% of the mean size) in rev-vdW-DF2, 0.50 (55%) in r²SCAN+rVV10, 0.35 (39%) in optB88-vdW and 0.16 (18%) in RPBE. On average rev-vdW-DF2 put the 7 from the gas 0.56 eV (77%) too low, the 5 splittings on the surface 0.29 eV (31%) too low and the 3 recombinations 0.28 eV (22%) too high. In rev-vdW-DF2, 29 differences between them of over 0.2 eV (0.87 on average) were 58% off, and 86% had the right sign. So rev-vdW-DF2 missed our pass mark (0.2 eV and 25%, with differences under 50% off and 85% right in sign). RPBE met it. Trends between faces are barely tested. No measured case had a halogen, a precursor or a large ligand, or was on Mo or a silicide.", "In all 26 whole reactions that were checked against tabulated enthalpies (of metal halides, carbonyls and RuO₄), all four methods put the way from the gaseous precursor to the film too far uphill, by a mean 1.6 to 1.9 eV a molecule (47% to 57% of the mean size). Their spread doesn't show this error, and how it's shared among the steps is unknown.", "A random 162 steps were searched again on PET-MAD alone, about three times as hard and from another seed. In rev-vdW-DF2 its top was over 0.1 eV lower (about 14% of a typical barrier) in 24, and that much higher in 11. Only 10 of the lower ones were converged saddles that lead to the products, and those were at most 0.5 eV lower.", "As a test of the program alone, VASP made r²SCAN+rVV10 single points on the same structures for 1099 steps of smaller fragments without spin. Its barriers differed from our DFT code's by a mean 0.004 eV (0.6% of their mean size), and by at most 0.03."], "outcome": "The top is a saddle that was converged on DFT's forces, with a negative curvature along its mode. DFT relaxations from its two sides gave the structures before and after it. Those could stop at 0.05 eV/Å, so either may be a shelf and no true minimum.", "top_above_the_reactants_eV": {"rev-vdW-DF2": 1.48, "r²SCAN+rVV10": 1.65, "optB88-vdW": 1.39, "RPBE": 1.13, "range": "0.52 eV, 37% of their mean size (0.26 eV without RPBE)"}, "reaction_energy_eV": {"rev-vdW-DF2": 1.02, "r²SCAN+rVV10": 1.18, "optB88-vdW": 0.98, "RPBE": 0.67, "range": "0.51 eV, 53% of their mean size (0.20 eV without RPBE)", "signs": "agree"}, "rates": {"about": "By transition-state theory, at kT/h over the highest in free energy of the top and the two sides, with no tunnelling, diffusion or count of equivalent paths. Where two fragments meet, a constant is per site, and is to be multiplied by both coverages. The adsorbate's atoms vibrate harmonically on a rigid slab, with imaginary modes and those under 50 cm⁻¹ raised to that, which understates the entropy of what is loosely bound.", "°C": [200, 300, 400], "forward": {"rev-vdW-DF2_zero_point_change_to_the_top_eV": -0.05, "rev-vdW-DF2_prefactor_over_the_top_at_300_°C_per_s": "2.1e+14", "log10_rate_constant_per_s": {"rev-vdW-DF2": [-1.0, 1.7, 3.6], "r²SCAN+rVV10": [-2.8, 0.3, 2.4], "optB88-vdW": [0.0, 2.6, 4.4], "RPBE": [2.7, 4.8, 6.3], "range": [5.5, 4.5, 3.9], "range_without_RPBE": [2.8, 2.3, 2.0]}}, "backward": {"rev-vdW-DF2_zero_point_change_to_the_top_eV": -0.01, "rev-vdW-DF2_prefactor_over_the_top_at_300_°C_per_s": "6.2e+12", "log10_rate_constant_per_s": {"rev-vdW-DF2": [8.0, 8.8, 9.4], "r²SCAN+rVV10": [7.9, 8.8, 9.4], "optB88-vdW": [8.5, 9.3, 9.8], "RPBE": [8.0, 8.8, 9.4], "range": [0.6, 0.5, 0.4], "range_without_RPBE": [0.6, 0.5, 0.4]}}}, "in_rev-vdW-DF2": {"apart": {"Zr(cyclo[CCHCHCHCH])Cl3*": "Zr to 4 Al and 1 Zr; C to 2 Al; Cl to 1 Al (×3)", "ZrCl3*": "Zr to 4 Al and 1 Zr; Cl to 1 Al (×3)", "cyclo[CCHCHCHCH]*": "C to 2 Al; C to 1 Al"}, "along_the_path": {"before": {"eV_against_the_top_on_the_structures_mesh": -1.14, "parting_Zr1–C3_Å": 2.52, "bonded": "Zr to 4 Al and 1 Zr; C to 2 Al; Cl to 1 Al (×3)"}, "top": {"eV_against_the_top_on_the_structures_mesh": 0.0, "parting_Zr1–C3_Å": 4.09, "bonded": "Zr to 3 Al and 1 Zr; C to 2 Al; Cl to 1 Al (×2)"}, "after": {"eV_against_the_top_on_the_structures_mesh": -0.22, "parting_Zr1–C3_Å": 4.94, "bonded": "Zr to 5 Al and 1 Zr; C to 2 Al; C to 1 Al; Cl to 1 Al (×2)"}}, "at_the_top": {"bonds_to_the_slab_Å": {"Zr1–Al(s)": [2.79, 3.05, 3.23], "Zr1–Zr(s)": [3.38], "C2–Al(s)": [2.0, 2.04], "Cl11–Al(s)": [2.43], "Cl12–Al(s)": [2.59]}, "own_bonds_Å": {"C2–C3": 1.47, "C3–C5": 1.39, "C5–C7": 1.42, "C2–C9": 1.46, "C7–C9": 1.39, "Zr1–Cl11": 2.49, "Zr1–Cl12": 2.51, "Zr1–Cl13": 2.37}, "bader_charge_e": "not given, as its basins were doubtful", "work_function_eV": {"clean": 4.21, "with_it": 4.61}, "d_band_centre_of_the_bonded_atoms_when_clean_eV": 1.24, "largest_move_of_a_slab_atom_Å": 0.21, "wavenumbers_cm-1": "33i 34 44 58 64 74 80 89 95 104 133 145 187 212 259 286 307 352 581 628 703 722 818 832 847 882 988 1032 1045 1117 1121 1262 1335 1394 1456 3095 3104 3116 3128", "structure_Å": "Zr1 0.00 0.00 1.60; C2 4.84 1.17 1.50; C3 3.69 1.63 2.28; H4 3.01 2.43 1.97; C5 3.66 0.96 3.50; H6 2.92 1.10 4.29; C7 4.75 0.05 3.54; H8 4.99 -0.63 4.36; C9 5.46 0.15 2.35; H10 6.35 -0.41 2.08; Cl11 1.49 -1.81 2.46; Cl12 -2.26 -0.88 2.26; Cl13 0.13 2.01 2.85; Zr(s) 1.31 0.57 -1.46; Al(s) -0.69 -1.44 -1.20; Al(s) 1.83 -1.88 0.06; Al(s) -1.36 1.26 -0.48; Al(s) 3.78 0.10 0.12; Al(s) 5.83 2.23 0.14; Al(s) -3.21 -0.83 -0.14"}}, "run_times": ["a search for a fragment's poses with the learned potential PET-MAD (97 atoms): 1,393 s on 16 vCPUs (Intel Xeon).", "a search for a step's saddles with the learned potential PET-MAD (97 atoms): 1,219 s on 16 vCPUs (Intel Xeon).", "rev-vdW-DF2 search for a saddle and its ends in our DFT code, with the learned potential PET-MAD choosing the steps, 2 runs (97 atoms): 374 to 1,230 s each on 16 vCPUs (AMD EPYC, Intel Xeon).", "rev-vdW-DF2 relaxation of a slab in our DFT code (84 atoms): 34 s on 16 vCPUs (Intel Xeon).", "rev-vdW-DF2 single point on a slab in our DFT code, with a search for lower electronic states, 3 runs (84 to 97 atoms): 63 to 322 s each on 16 vCPUs (AMD EPYC, Intel Xeon).", "r²SCAN+rVV10 single point on a slab in our DFT code, with a search for lower electronic states, 2 runs (84 to 97 atoms): 99 to 252 s each on 16 vCPUs (AMD EPYC, Intel Xeon).", "optB88-vdW single point on a slab in our DFT code, with a search for lower electronic states, 2 runs (84 to 97 atoms): 56 to 94 s each on 16 vCPUs (AMD EPYC, Intel Xeon).", "RPBE single point on a slab in our DFT code, with a search for lower electronic states, 2 runs (84 to 97 atoms): 31 to 65 s each on 16 vCPUs (AMD EPYC).", "searches for saddles and their ends with a learned potential, and not DFT (97 atoms): 42 s on one shared H100.", "rev-vdW-DF2 force constants of an adsorbate by finite differences in our DFT code, 3 runs (97 atoms): 265 to 483 s each on 16 vCPUs (AMD EPYC, Intel Xeon)."]}